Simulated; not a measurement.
{"formula": "Pt8Ga2Sn", "space_group": "C2/m", "property": "optical response and colour of a metal", "method": {"name": "r²SCAN", "program": "dft", "known_error": "In our tests on 21 metals, its reflectance near 633 nm missed the measured one by 4 percentage points in the median, but by 19 to 28 in copper, TiN and AuAl₂, and in an earlier test by 38 in VN."}, "notes": ["The spectrum is that of independent particles, without local fields or spin–orbit coupling. The free electrons' damping isn't calculated, but taken as 0.1 eV. The transitions between bands are smeared by 0.1 eV, and their lifetimes, which would smooth peaks and dips, are left out.", "A reflectance is a flat surface's at normal incidence, and the colour is that of its mirror reflection in daylight. They and ε are means over polarisations. The film is free-standing and has that mean ε, and the sunlight is AM1.5G. The sphere is far smaller than the wavelength, and a value for a range is a mean over photon energy.", "The lowest plasmon is taken as the first energy at which ε₁ rises through zero with an ε₂ under 2, or under 5 if that zero is sharp. The strongest peak of energy loss can lie far higher. Over 8 eV ε₁ often grazes zero, so the plasmon can be many eV wide, and another zero could have counted. Its energy hasn't been tested against measurement."], "values": {"unscreened_plasma_energy_of_free_electrons_eV": 4.19, "least_unscreened_plasma_energy_over_polarisations_eV": 3.8, "polarisation_of_plasmon_and_onset": "in the direction in which the crystal conducts best", "lowest_plasmon_eV": 20.88, "interband_onset_eV": null, "reflectance_percent": {"450 nm": 51, "550 nm": 56, "633 nm": 60, "650 nm": 61}, "permittivity_at_633_nm": {"ε1": -5.7, "ε2": 21}, "interband_ε2": {"0.5 eV": 80, "0.75 eV": 51, "1 eV": 38, "1.25 eV": 32, "1.5 eV": 29, "2 eV": 20, "3 eV": 12, "5 eV": 7.4}, "plasmonic_quality_−ε1/ε2_at_633_nm": 0.28, "colour_CIELAB": {"L*": 80, "a*": 1, "b*": 5, "C*": 5}, "sunlight_absorbed_by_an_opaque_piece_percent": 38, "daylight_through_a_10_nm_film_percent": 24, "width_of_hyperbolic_range_eV": 0.0, "absorption_of_a_small_sphere_in_water_um2_per_um3": {"400 to 700 nm": 17, "700 to 1350 nm": 4.5}, "mean_interband_ε2_from_800_to_2500_nm": 43}, "structure": {"cell": {"a": 14.274, "b": 3.955, "c": 6.397, "beta": 106.72}, "sites": [["Pt", "4i", 0.0957, 0, 0.4794], ["Pt", "4i", 0.1759, 0, 0.9398], ["Pt", "4i", 0.3327, 0, 0.7403], ["Pt", "4i", 0.4641, 0, 0.2647], ["Ga", "4i", 0.2903, 0, 0.3273], ["Sn", "2a", 0, 0, 0]], "relaxed_in": "r²SCAN", "starting_structure": "a calculated one from the Alexandria database"}, "ground_state": {"method": "r²SCAN", "program": "dft", "energy_above_hull_meV_per_atom": 84, "magnetic_order": "none"}, "notes_on_the_results": {"notes": ["The free electrons' plasma energy is 4.19 eV (4.8 at 3° from c, 3.9 along b and 3.8 nearly perpendicular to the bc plane). The plasmon is given for light polarised in the direction in which the crystal conducts best. That polarisation's ε₁ first rises through zero at 4.28 eV, but with an ε₂ of 7.9 that is too damped to count as a plasmon. The lowest zero that is sharp, or has little loss, is the plasmon at 20.88 eV.", "For light polarised in the direction in which the crystal conducts best, the ε₂ of the transitions between bands is already over 1 at 0.3 eV, the lowest energy that is looked at, so no onset is given. A clear window, in which it stays under 1 just above the plasmon, is looked for only where the plasmon lies under 5 eV.", "The absorption of a small sphere of it in water has no strong, clear peak between 0.5 and 5 eV, but rises to 52 μm² per μm³ by 5 eV. The sphere's plasmon needs ε₁ near −3.5 and a small ε₂.", "From 6.72 eV to 7.31 eV, ε₁ is negative for one polarisation and positive for another, and that is the widest of several such stretches. But to count as hyperbolic it has to be larger in size than ε₂ in both, and no such range is 0.05 eV wide. Within that stretch it comes nearest at 7.20 eV, where ε is −0.25 + 7.7i along b and 0.24 + 7.0i at 38° from c."]}, "run_times": {"this_property": ["r²SCAN single point with independent-particle optics (11 atoms, 392 k-points, 196-point k-mesh for the optics, 187 bands, k·p interpolation between the k-points): 70 s on 16 vCPUs (Intel Xeon)."]}}